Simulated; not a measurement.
{"formula": "TiNb14In", "space_group": "P4/mmm", "property": "plasma frequency and Fermi velocity", "method": {"name": "r²SCAN", "program": "The DFT code and BoltzTraP2 26.3.1", "known_error": "In our tests on 28 metals, its plasma frequencies missed the measured ones by 13% in the median and were mostly too high, most of all in the magnets Fe and FeSn, at 1.7 and 2.6 times the measured."}, "notes": ["BoltzTraP2 interpolated the bands from 80 irreducible k-points. The sums over the Fermi surface are at 300 K, without spin–orbit coupling. The plasma frequency is Drude's, unscreened. All electrons are taken to have one mean free path λ, which isn't calculated. Correlations that make electrons heavier are left out."], "values": {"plasma_frequency_eV": 4.92, "rms_fermi_velocity_1e5_m_per_s": 3.92, "resistivity_times_mean_free_path_1e-16_ohm_m2": 8.43, "lowest_plasma_frequency_eV": 4.89, "highest_plasma_frequency_eV": 4.99, "resistivity_times_mean_free_path_along_best_axis_1e-16_ohm_m2": 8.23, "resistivity_times_mean_free_path_along_worst_axis_1e-16_ohm_m2": 8.54}, "structure": {"cell": {"a": 6.631, "c": 6.613}, "sites": [["Ti", "1a", 0, 0, 0], ["Nb", "1b", 0, 0, 0.5], ["Nb", "1d", 0.5, 0.5, 0.5], ["Nb", "2e", 0, 0.5, 0.5], ["Nb", "2f", 0, 0.5, 0], ["Nb", "8r", 0.2438, 0.2438, 0.2589], ["In", "1c", 0.5, 0.5, 0]], "relaxed_in": "r²SCAN", "starting_structure": "a calculated one from the Alexandria database"}, "ground_state": {"method": "r²SCAN", "program": "dft", "energy_above_hull_meV_per_atom": 29, "magnetic_order": "none"}, "notes_on_the_results": {"notes": ["The plasma frequency is 4.89 eV in the ab plane and 4.99 along c, with a root mean square of 4.92. On their own k-mesh, these sums have 1.10 states per eV and atom at the Fermi level.", "The resistivity times λ is 8.54 × 10⁻¹⁶ Ω m² in the ab plane and 8.23 along c, with a harmonic mean of 8.43."]}, "run_times": {"this_property": ["r²SCAN single point with band energies, 3 runs (16 atoms, 150 k-points): from 7 s (bands at 36 k-points) to 19 s (bands at 320 k-points) on 16 vCPUs (AMD EPYC), summing to 34 s.", "BoltzTraP2, band interpolation and Boltzmann transport, 2 runs (16 atoms): 4 s (14 bands, 36 irreducible k-points) and 5 s (15 bands, 80 irreducible k-points) on 4 vCPUs (Intel Xeon).", "Together these used 9.7 vCPU-minutes."]}}